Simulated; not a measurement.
{"formula": "In2VCl5", "space_group": "Imm2", "property": "refractive index and optical absorption", "method": {"name": "r²SCAN+U+rVV10 by independent particles, moved to HSE06's gap, without excitons, local fields, phonons or spin–orbit coupling", "program": "dft", "known_error": "We have no test on magnets, and in our tests on 54 other crystals with direct gaps over 1.2 eV, it missed the refractive index measured below the gap by 3% on average."}, "notes": ["In a magnet one shift for all transitions is crude, and those within an ion's own shell, which colour many such crystals, are missing. Local fields would lower the index and the absorption most for light polarised perpendicular to its layers. In our tests on four layered semiconductors, that index less the one within the layers was 0.2 to 0.6 too high, so a large birefringence may be half the real one, and a small one many times too small or of the wrong sign.", "Spin–orbit coupling, which is left out, may change the gap and this spectrum.", "HSE06 can hold up moments and open a false gap in a compound that is really a metal, as many with one d electron or a mixed valence are.", "The onsets share the error of HSE06's gap. In our tests on 44 magnetic insulators of 3d metals, HSE06 missed the measured gap, mostly an edge of absorption, by 0.7 eV on average, and was usually too wide.", "Coordinates of k are in the reciprocal axes of the conventional cell.", "The remaining notes are on the crystal's structure and ground state.", "In our tests on five chlorides and bromides, the gap in r²SCAN with a U was up to 1.5 eV too narrow.", "r²SCAN+U+rVV10 can choose the wrong magnetic order, or give one to a crystal that really has none.", "With a U, an order of the d orbitals can distort a crystal far more than it really does."], "caution": "The crystal's structure or ground state is in some doubt; see the notes after the results.", "values": {"refractive_index_at_long_wavelengths": 1.97, "electronic_permittivity": 3.88, "refractive_index_at_589_nm": 2.05, "refractive_index_at_589_nm_by_polarisation": {"along a": 2.05, "along b": 2.08, "along c": 2.04}, "birefringence_at_long_wavelengths": 0.027, "birefringence_at_589_nm": 0.036, "abbe_number": null, "onset_of_direct_absorption_at_1_per_μm_eV": 2.43, "onset_above_band_gap_eV": 0.39, "onset_of_direct_absorption_at_10_per_μm_eV": 4.37, "direct_absorption_at_589_nm_per_μm": 0, "efficiency_of_an_ideal_solar_cell_0.5_μm_thick_by_direct_absorption_percent": 7.9}, "structure": {"cell": {"a": 7.103, "b": 7.137, "c": 9.336}, "sites": [["In", "2a", 0, 0, 0], ["In", "2a", 0, 0, 0.4976], ["V", "2b", 0, 0.5, 0.2346], ["Cl", "2b", 0, 0.5, 0.4718], ["Cl", "8e", 0.2306, 0.2714, 0.1883]], "relaxed_in": "r²SCAN+U+rVV10 (U = 1 eV on V)", "starting_structure": "a calculated one from the Alexandria database"}, "ground_state": {"method": "r²SCAN+U+rVV10", "program": "dft", "energy_above_hull_meV_per_atom": 168, "magnetic_order": "ferromagnetic", "kind_of_order_is_decided_in_this_method": false}, "notes_on_the_results": {"notes": ["Every transition is moved up by 1.05 eV, which makes the least direct gap 2.16 eV, as in HSE06. The band gap in HSE06 is 2.04 eV, and without phonons nothing is absorbed between the two.", "The transition across r²SCAN+U+rVV10's least direct gap, at the zone-boundary point k = (0, 0, 1), is forbidden or nearly so: its Kane energy 2|p|²/m is under 0.01 eV. The first transition at that point whose mean Kane energy is 1 eV or more lies 2.34 eV higher.", "Some polarisation reaches 1 per μm at 2.38 eV, and at 3.10 eV all of them do, a spread of 0.72 eV. By axis, it is first reached at 3.10 eV along a, 2.38 eV along b and 2.42 eV along c. In between, the strongest absorption falls back to 1.0 per μm, at 2.72 eV.", "Up to 9 eV, the mean ε₂, smoothed by 0.1 eV, has peaks of 5.2 at 5.6 eV and 7.2 at 6.4 eV.", "The mean index rises by 0.0494 from 656 to 486 nm, for an Abbe number of 21.3, which doesn't count, since the crystal absorbs at or near those wavelengths.", "Sunlight (AM1.5G) offers 13.7 mA/cm² above the band gap of 2.04 eV, of which a film 500 nm thick on a mirror, with no reflection at its front, absorbs 5.0 by direct transitions. With only the radiative loss of a perfect absorber with that gap, a film's efficiency would be 7.9%.", "The remaining notes are on the crystal's structure and ground state.", "The crystal's structure is within 0.1 Å of space group I4mm.", "The crystal's relaxation began in space group I4mm with 8 atoms in the primitive cell, and didn't keep that symmetry.", "The magnetic order is undecided, since the lowest states are too close to rank with confidence.", "The gap depends on the order: in r²SCAN+U+rVV10 and on the same k-points, another state, with opposed spins and no net moment, has a gap that is 0.17 eV wider."]}, "run_times": {"this_property": ["HSE06 single point with band energies (8 atoms, 3×3×3 k-mesh, bands at 5 k-points, spin-polarised): 32 s on 16 vCPUs (Intel Xeon).", "r²SCAN+U+rVV10 single point with independent-particle optics (8 atoms, 192 k-points, 48-point k-mesh for the optics, 86 bands, k·p interpolation between the k-points, spin-polarised): 29 s on 16 vCPUs (Intel Xeon).", "r²SCAN+U+rVV10 single point with independent-particle optics (8 atoms, 192 k-points, 1 k-point for the optics, 19 empty bands, spin-polarised): 32 s on 16 vCPUs (Intel Xeon).", "Together these used 25 vCPU-minutes."]}}